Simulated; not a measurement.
{"formula": "Rb3TlW2S8", "space_group": "P-3m1", "property": "refractive index and optical absorption", "method": {"name": "r²SCAN+rVV10 by independent particles, moved to HSE06's gap, without excitons, local fields, phonons or spin–orbit coupling", "program": "dft", "known_error": "In our tests on 54 crystals with direct gaps over 1.2 eV, it missed the refractive index measured below the gap by 3% on average, while Abbe numbers were about a quarter too high, and absorption near the edge was often only half the measured."}, "notes": ["The onsets share the error of HSE06's gap. In our tests on 150 semiconductors to which it gave 1 to 4 eV, HSE06 missed the measured gap by 0.3 eV on average, and was up to about 1 eV too narrow in ionic ones.", "The remaining notes are on the crystal's structure and ground state.", "The gap in r²SCAN+rVV10 is typically 20 to 30% too narrow, by our tests.", "With spin–orbit coupling a gap in r²SCAN+rVV10 is usually too narrow, so it needn't be nearer the real one than the gap without."], "caution": "Some of these results are doubtful; see the notes after them.", "structure": {"cell": {"a": 7.247, "c": 9.677}, "sites": [["Rb", "1a", 0, 0, 0], ["Rb", "2d", "1/3", "2/3", 0.3589], ["Tl", "1b", 0, 0, 0.5], ["W", "2d", "1/3", "2/3", 0.7971], ["S", "2d", "1/3", "2/3", 1.0204], ["S", "6i", 0.169, 0.831, 0.7184]], "relaxed_in": "r²SCAN+rVV10", "starting_structure": "a calculated one from the Alexandria database"}, "values": {"refractive_index_at_long_wavelengths": 2.34, "electronic_permittivity": 5.46, "refractive_index_at_589_nm": 2.66, "refractive_index_at_589_nm_by_polarisation": {"across c": 2.69, "along c": 2.59}, "birefringence_at_long_wavelengths": 0.001, "birefringence_at_589_nm": 0.095, "abbe_number": null, "onset_of_direct_absorption_at_1_per_μm_eV": 2.6, "onset_above_band_gap_eV": 0.2, "onset_of_direct_absorption_at_10_per_μm_eV": 2.6, "direct_absorption_at_589_nm_per_μm": 0, "efficiency_of_an_ideal_solar_cell_0.5_μm_thick_by_direct_absorption_percent": 9.7}, "ground_state": {"method": "r²SCAN+rVV10", "program": "dft", "energy_above_hull_meV_per_atom": 72, "magnetic_order": "none"}, "notes_on_the_results": {"notes": ["Every transition is moved up by 0.48 eV, which makes the least direct gap 2.60 eV, as in HSE06. The band gap in HSE06 is 2.40 eV, and without phonons nothing is absorbed between the two.", "The transition across r²SCAN+rVV10's least direct gap, at K, is allowed: its Kane energy 2|p|²/m is 1.87 eV, as a mean over polarisations (2.8 across c and 0.00 along c). That is summed over the 2 transitions within about 0.03 eV of the lowest.", "Up to 10 eV, the mean ε₂, smoothed by 0.1 eV, has 6 peaks, of which the lowest in energy and the most prominent are 4.2 at 2.7 eV, 7.5 at 3.3 eV, 8.0 at 4.8 eV and 4.2 at 6.6 eV.", "The mean index rises by 0.7587 from 656 to 486 nm, for an Abbe number of 2.2, which doesn't count, since the crystal absorbs at or near those wavelengths.", "Sunlight (AM1.5G) offers 7.5 mA/cm² above the band gap of 2.40 eV, of which a film 500 nm thick on a mirror, with no reflection at its front, absorbs 5.1 by direct transitions. With only the radiative loss of a perfect absorber with that gap, a film's efficiency would be 9.7%.", "Spin–orbit coupling, which is left out, narrows the least direct gap by 0.27 eV, and may move the onsets by as much."]}, "run_times": {"this_property": ["HSE06 single point with band energies (14 atoms, 36 k-points, bands at 3 k-points): 60 s on 16 vCPUs (Intel Xeon).", "r²SCAN+rVV10 single point with independent-particle optics (14 atoms, 48 k-points, 145 bands, k·p interpolation between the k-points): 2.0 min on 4 vCPUs (Intel Xeon).", "r²SCAN+rVV10 single point with independent-particle optics (14 atoms, 48 k-points, 1 k-point for the optics, 38 empty bands): 34 s on 4 vCPUs (Intel Xeon).", "Together these used 26 vCPU-minutes."]}}